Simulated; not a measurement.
{"formula": "BaMgAl", "space_group": "Pnma", "property": "orbital make-up of the electronic states", "method": {"name": "r²SCAN, with Löwdin's projections of the states", "program": "our DFT code", "known_error": "In our tests on 61 crystals, our DFT code and VASP agreed within 0.05 eV on a centre and 1 point on a share nine times in ten, but another choice of orbitals often changes a share by 10 to 60% of itself, and typically moves a centre by 0.1 eV, or by 0.3 for an early metal's d and 0.7 for a metal's p."}, "notes": ["Our DFT code projects the states on free atoms' orbitals, made orthogonal by Löwdin's method, and our own script averages over energy, so counts and shares are approximate.", "A shell's centre is the mean energy of the middle 80% of its filled states, over all its element's atoms, and its marks are the means around their 10% and 90% points. Its count includes its share of the bonds, so a formally empty shell has one too.", "Energies are from the Fermi level, and states are counted down to −17 eV. A shell may have gaps between its marks, so its centre is a mean and needn't be a level. Weight in a distant band can pull a mark far out, and the centre too.", "Densities of states are of both spins, and are converged to about 5%, except beside narrow peaks and in dips. Those at the Fermi level are averaged over about 0.1 eV, so beside a steep edge they take in its tail.", "The rest of the states lies in shells that aren't named, such as most elements' outer s, or in no orbital, as between the atoms. Most metals' empty p shells aren't projected on, so their neighbours' counts and shares take in part of that weight.", "The empty d shell of Ba is projected on for the shares, and not for the counts.", "The d shell of Ba is wide enough to take in part of the neighbours' states, so its weight at the Fermi level can be too high.", "These states are calculated without spin–orbit coupling, which would split Ba 5p."], "values": {"filled_shells": {"Ba 5p": {"electrons_per_atom": 6.0, "centre_eV": -13.84, "lower_mark_eV": -14.1, "upper_mark_eV": -13.7}, "Al 3p": {"electrons_per_atom": 3.4, "centre_eV": -1.11, "lower_mark_eV": -3.1, "upper_mark_eV": -0.1}}, "states_at_the_fermi_level_per_eV_per_atom": 0.99, "mean_states_per_eV_per_atom_in_ranges_from_the_fermi_level": {"−1.5 to 0 eV": 0.71, "−0.3 to 0 eV": 1.03, "0 to 0.3 eV": 0.69, "0 to 1.5 eV": 0.48}, "shares_at_the_fermi_level_percent": {"Al 3p": 56, "Ba 5d": 34, "the rest": 10}, "states_at_the_fermi_level_per_eV_per_atom_of_its_element": {"Ba 5d": 1.02, "Al 3p": 1.68}}, "structure": {"cell": {"a": 8.693, "b": 5.201, "c": 8.299}, "sites": [["Ba", "4c", 0.0016, 0.25, 0.1815], ["Mg", "4c", 0.1569, 0.25, 0.5809], ["Al", "4c", 0.3134, 0.25, 0.8997]], "relaxed_in": "r²SCAN", "starting_structure": "a calculated one from the Alexandria database"}, "ground_state": {"method": "r²SCAN", "program": "our DFT code", "energy_above_hull_meV_per_atom": 65, "magnetic_order": "none"}, "notes_on_the_results": {"notes": ["Within 1.5 eV of the Fermi level the density of states, per eV and atom and averaged over about 0.1 eV, is highest (1.12) at −0.10 eV. It stays above half of that from −1.08 to +0.23 eV. Within 1.5 eV of the Fermi level it is lowest (0.11) at +0.85 eV."]}, "run_times": {"this_property": ["Our DFT code, r²SCAN single point with density of states, 2 runs (12 atoms, 140 k-points, 832-point k-mesh for the density of states): 22 to 34 s each on 16 vCPUs (AMD EPYC).", "Of these, the runs added for the analysis of the shells (methods run: r²SCAN) used 5.9 vCPU-minutes.", "Of these, the runs added for the analysis of the Fermi level (methods run: r²SCAN) used 9.1 vCPU-minutes.", "A calculation may also rest on runs that weren't added for it."]}}